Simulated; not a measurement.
{"formula": "NiGe", "space_group": "P6/mmm", "property": "electric field gradients and quadrupole couplings", "method": {"name": "r²SCAN", "program": "our DFT code", "known_error": "In our tests on 74 crystals, 83 quadrupole couplings of various elements lay typically 10% from the measured ones, and within 25% four times in five, though small ones can be far off."}, "notes": ["The gradients are for atoms at rest. Vzz is the tensor's principal value of largest size. A coupling is the size of eQVzz/h, for the isotope's tabulated quadrupole moment Q (Stone, IAEA, INDC(NDS)-0833, 2021). A site's number counts its element's sites in the structure's order.", "The gradient at Ni is less sure than the known error says. In our repeats of gradients over 0.3 × 10²¹ V/m² that passed our other checks, our DFT code's and VASP's sizes differed by over a quarter at 17 of 48 sites of Ni and 12 of 44 of Ir, against 4% of all others."], "caution": "Some of these results are doubtful; see the notes after them.", "values": {"sites": {"Ni": {"Vzz_1e21_V_per_m2": -3.51, "asymmetry": 0.4, "isotope": "61Ni", "quadrupole_coupling_size_MHz": 13.8, "highest_NQR_line_MHz": 7.06}, "Ge1": {"Vzz_1e21_V_per_m2": 20.7, "asymmetry": 0.0, "Vzz_axis": "along c", "isotope": "73Ge", "quadrupole_coupling_size_MHz": 98.3, "highest_NQR_line_MHz": 16.4}, "Ge2": {"Vzz_1e21_V_per_m2": -14.5, "asymmetry": 0.0, "Vzz_axis": "along c", "isotope": "73Ge", "quadrupole_coupling_size_MHz": 68.5, "highest_NQR_line_MHz": 11.4}}}, "structure": {"cell": {"a": 4.959, "c": 3.919}, "sites": [["Ni", "3f", 0.5, 0, 0], ["Ge", "1a", 0, 0, 0], ["Ge", "2d", "1/3", "2/3", 0.5]], "relaxed_in": "r²SCAN", "starting_structure": "a calculated one from the Open Quantum Materials Database"}, "ground_state": {"method": "r²SCAN", "program": "our DFT code", "energy_above_hull_meV_per_atom": 95, "magnetic_order": "none"}, "notes_on_the_results": {"notes": ["By Löwdin's projections, Ge1's p orbital along the axis of Vzz holds 0.68 electrons, and the two across it 1.04 each on average; Ge2's p orbital along the axis of Vzz holds 1.15 electrons, and the two across it 0.88 each on average. These counts move charge from anions to cations, so they compare only between sites with like neighbours, and to about 0.03 electron. In our tests such counts followed large changes of a gradient, but not always those of about 10%.", "At Ni, a coarser mesh of k-points may change the gradient by up to a quarter, or by 0.04 × 10²¹ V/m² where it is small.", "The remaining notes are on the crystal's structure and ground state.", "The crystal lies 95 meV per atom above another structure of this formula, a measured one (COD 9008935) in space group Pnma."]}, "run_times": {"this_property": ["Our DFT code, r²SCAN single point with electric field gradients (6 atoms, 6,069 k-points): 11 s on 16 vCPUs (AMD EPYC).", "Our DFT code, r²SCAN single point with electric field gradients (6 atoms, 2,704 k-points): 17 s on 4 vCPUs (AMD EPYC).", "Our DFT code, r²SCAN single point (6 atoms, 1,300 k-points): 14 s on 4 vCPUs (AMD EPYC).", "Together these used 5.0 vCPU-minutes."]}}